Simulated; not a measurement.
{"formula": "Sc2NiAg", "space_group": "P4/mmm", "property": "phonon-limited electrical resistivity", "method": {"name": "Harmonic phonons and their coupling to the electrons by linear response in r²SCAN, without spin–orbit coupling, and then the Boltzmann equation, whose result our own script scales to the converged plasma energy", "program": "dft", "known_error": "In our tests it gave 0.35 to 1.6 times the measured resistivities of 37 compounds, and typically 0.85 times."}, "notes": ["The mesh of phonons stands for a supercell 12 Å wide. The electrons' smearing of 0.4 eV, with which the phonons were calculated, can hide a weak charge-density wave. For the sums over the Fermi surface, the phonons and their coupling were interpolated onto a much denser mesh.", "The resistivity that is given without an axis is the inverse of the conductivity's mean over directions, the mean free path is a mean too, and the plasma energy a root mean square.", "In our tests on 20 superconductors, λ in r²SCAN was typically 1.5 times the value inferred from experiment."], "caution": "Some of these results are doubtful; see the notes after them.", "values": {"resistivity_300K_microohm_cm": 21, "resistivity_by_axis_300K_microohm_cm": {"a": 21, "c": 21}, "resistivity_rise_300K_percent_per_K": 0.35, "resistivity_77K_microohm_cm": 4.2, "resistivity_of_8nm_wire_along_best_of_three_axes_300K_microohm_cm": 26, "current_weighted_mean_free_path_300K_nm": 4.6, "drude_lifetime_300K_fs": 7.6, "electronic_thermal_conductivity_by_wiedemann_franz_300K_W_per_m_K": 35, "plasma_energy_eV": 5.6, "plasma_energy_by_axis_eV": {"a": 5.6, "c": 5.5}, "root_mean_square_fermi_speed_1e6_m_per_s": 0.54, "states_of_both_spins_at_fermi_level_per_eV_per_atom": 0.71, "electron_phonon_coupling_lambda": 0.5, "transport_electron_phonon_coupling": 0.58, "phonon_energy_below_which_half_of_the_transport_coupling_lies_meV": 9.2, "phonon_energy_below_which_half_of_the_resistivity_at_77K_lies_meV": 8.4}, "structure": {"cell": {"a": 3.207, "c": 6.895}, "sites": [["Sc", "2g", 0, 0, 0.2221], ["Ni", "1c", 0.5, 0.5, 0], ["Ag", "1d", 0.5, 0.5, 0.5]], "relaxed_in": "r²SCAN", "starting_structure": "a calculated one from the Alexandria database"}, "ground_state": {"method": "r²SCAN", "program": "dft", "energy_above_hull_meV_per_atom": 2, "magnetic_order": "none"}, "notes_on_the_results": {"notes": ["In μΩ cm, the resistivity is 1207 times the transport coupling, λ_tr, over the square of the plasma energy in eV, times 0.98 for how fully 300 K excites the phonons, and times 0.94 for the rest: the current favours the states that scatter least, and the bands change within kT of the Fermi level. The rise with temperature and the value at 77 K are by Ziman's formula, which at 77 K lay 10 to 80% above the full Boltzmann equation in our tests.", "The wire is a square one along a, the best of three directions at right angles, whose walls scatter every electron diffusely. Wires in other directions may differ: in our two tests on cubic metals, they gave up to 7% more in NiAl, and about twice as much in ReO₃.", "The mean free path isn't scaled to the converged plasma energy, and its convergence with the mesh for the Fermi surface wasn't checked. With an eighth of the points on the mesh for the Fermi surface, the resistivity comes out within 1%, and the wire's differs by 1%. The full mesh's density of states is within 3% of the converged one. The phonons' own mesh wasn't refined. At q = (0, 0, 0.5), q = (0.5, 0, 0), q = (0.5, 0, 0.5) and q = (0.5, 0.5, 0) in the reciprocal axes of the cell that is given, where a distortion would double the primitive cell, the phonons are merely interpolated, so an instability there could be missed."]}, "run_times": {"this_property": ["r²SCAN single point (4 atoms, 128 k-points): 4 s on 4 vCPUs (Intel Xeon).", "r²SCAN relaxation (4 atoms, 512 k-points, 4 steps): 12 s on 4 vCPUs (Intel Xeon).", "r²SCAN relaxation (4 atoms, 2,904 k-points, 4 steps): 12 s on 16 vCPUs (Intel Xeon).", "r²SCAN DFPT electron–phonon coupling with its ground state, Boltzmann resistivity and Eliashberg equations (4 atoms, 486 k-points, 18-point q-mesh, 9,216-point fine k- and q-mesh): 46 min on 16 vCPUs (Intel Xeon).", "Together these used 12 vCPU-hours."]}}